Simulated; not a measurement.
{"material": "amorphous As₂₈Sb₈Se₃₅.₂Te₂₈.₈", "family": "chalcogenide glasses", "design": {"Ge": 0, "As": 28, "Sb": 8, "Si": 0, "Ga": 0, "chalcogens": {"Se": 55, "Te": 45}}, "nominal_atomic_percent": {"As": 28, "Sb": 8, "Se": 35.2, "Te": 28.8}, "method": "A learned potential (a NEP fitted to r²SCAN-D3) cooled 16 melts of about 400 atoms from 1400 K at 0.5 K/ps in LAMMPS. The melts were cooled under 0.1 GPa, which was then released. The densities and neighbours are the potential's, at 300 K, over the 16 that stayed amorphous. The mean coordination counts an atom's neighbours, which lie within 1.18 times the sum of the covalent radii. The neighbours are counted in the same way. The rest are means over small cells, which the potential quenched faster. r²SCAN-D3 in the DFT code relaxed the atoms without spin, in a cell whose volume the potential had set, and HSE06 was run on the result. A gap lies between a cell's highest filled and lowest empty levels at Γ. The gap without tail states leaves about four orbitals per hundred atoms out of each band. The formation energy is from the elements' crystals, with no correction. The quench is many orders of magnitude faster than any real melt's, and the glass has no hydrogen or pores, so a deposited film may be denser or lighter. This composition may crystallise or unmix when it is really melted. In tests r²SCAN-D3 lowered the potential's resting cells by 20 to 75 meV/atom, so the potential's structures are approximate. No glass with Sb and without Ge was compared with measurements. In such selenides this potential has given Sb four Se at 2.72 Å, where measured Ge–Ga–Sb–Se glasses have three at 2.58 Å, so this network may be its artefact.", "check_against_measurements": {"summary": "This method's density was compared with 44 bulk chalcogenide glasses. It was 5% low on average and 12% low at worst, and a change between any two was off by 4.4% (root mean square). Between like glasses of one series it did no better than keeping the volume of an atom constant. The error follows the composition, for a reason that is unchecked. Ge–As–Se glasses with at most 25% Ge and at least 60% Se were 6 to 10% too light and GeS₂ 12%, while selenides with 33 to 40% Ge were within 2%, glasses with Ga within about 3%, and tellurides 0 to 5% too light. The number density is the same quantity over the known mean mass, so it has the same errors. No deposited film was compared, and nor was any gap, formation energy or coordination number.", "properties": {"density": {"bar": "met", "least_change_taken_as_resolved": "13%"}, "number density": {"bar": "met", "least_change_taken_as_resolved": "13%"}}}, "density_g_per_cm3": {"mean": 4.956, "standard_error": 0.006}, "atoms_per_nm3": {"mean": 31.33, "standard_error": 0.039}, "formation_energy_ev_per_atom": {"mean": 0.009, "standard_error": 0.004}, "each_glass_density_g_per_cm3": [4.989, 4.986, 4.934, 4.941, 4.961, 4.975, 4.99, 4.98, 4.94, 4.98, 4.945, 4.919, 4.928, 4.925, 4.954, 4.95], "small_cells": {"asked": 6, "relaxed": 6, "with_hse06": 6, "whose_relaxation_ended_early": 0, "with_crystalline_order": 0}, "run_times": ["a learned potential's quench at 0.5 K/ps in LAMMPS, 4 melts to a run, 4 runs (399 to 400 atoms): 4,329 to 7,209 s each on 4 vCPUs (AMD EPYC, Intel Xeon).", "a learned potential's quench of 6 small cells in LAMMPS (79 atoms): 348 s on 4 vCPUs (AMD EPYC).", "r²SCAN-D3 relaxation, 6 runs (79 to 82 atoms): 137 to 462 s each on 16 vCPUs (AMD EPYC).", "r²SCAN-D3 single point, 6 runs (79 to 82 atoms): 10 to 17 s each on 16 vCPUs (AMD EPYC).", "HSE06 single point, 6 runs (79 to 82 atoms): 31 to 53 s each on 16 vCPUs (AMD EPYC)."]}